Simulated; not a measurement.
{"formula": "LaMnAgSi2", "space_group": "I-4m2", "property": "orbital make-up of the electronic states", "method": {"name": "r²SCAN, with Löwdin's projections of the states", "program": "our DFT code", "known_error": "In our tests on 61 crystals, our DFT code and VASP agreed within 0.05 eV on a centre and 1 point on a share nine times in ten, but another choice of orbitals often changes a share by 10 to 60% of itself, and typically moves a centre by 0.1 eV, or by 0.3 for an early metal's d and 0.7 for a metal's p."}, "notes": ["Our DFT code projects the states on free atoms' orbitals, made orthogonal by Löwdin's method, and our own script averages over energy, so counts and shares are approximate.", "A shell's centre is the mean energy of the middle 80% of its filled states, over all its element's atoms, and its marks are the means around their 10% and 90% points. Its count includes its share of the bonds, so a formally empty shell has one too.", "Energies are from the Fermi level, and states are counted down to −12 eV, or −17 for La 5d and Si 3p. A shell may have gaps between its marks, so its centre is a mean and needn't be a level. Weight in a distant band can pull a mark far out, and the centre too.", "Densities of states are of both spins, and are converged to about 5%, except beside narrow peaks and in dips. Those at the Fermi level are averaged over about 0.1 eV, so beside a steep edge they take in its tail.", "The rest of the states lies in shells that aren't named, such as most elements' outer s, or in no orbital, as between the atoms. Most metals' empty p shells aren't projected on, so their neighbours' counts and shares take in part of that weight.", "The d shell of La is wide enough to take in part of the neighbours' states, so its weight in the filled states and at the Fermi level can be too high.", "The f shell of La is empty in the free atom, so its count is mixed in from other states, and its weight in the filled states and at the Fermi level depends much on the projection.", "The remaining notes are on the crystal's structure and ground state.", "r²SCAN can give a metal moments that are too large, or that the real one lacks, and can choose the wrong order."], "values": {"filled_shells": {"La 5d": {"electrons_per_atom": 2.3, "centre_eV": -2.77, "lower_mark_eV": -7.8, "upper_mark_eV": -0.5}, "La 4f": {"electrons_per_atom": 0.2, "centre_eV": -1.91, "lower_mark_eV": -5.7, "upper_mark_eV": -0.2}, "Mn 3d": {"electrons_per_atom": 5.5, "centre_eV": -3.28, "lower_mark_eV": -4.5, "upper_mark_eV": -1.3}, "Ag 4d": {"electrons_per_atom": 9.7, "centre_eV": -5.8, "lower_mark_eV": -6.6, "upper_mark_eV": -4.2}, "Si 3p": {"electrons_per_atom": 3.2, "centre_eV": -3.17, "lower_mark_eV": -6.5, "upper_mark_eV": -1.1}}, "states_at_the_fermi_level_per_eV_per_atom": 0.4, "mean_states_per_eV_per_atom_in_ranges_from_the_fermi_level": {"−1.5 to 0 eV": 0.4, "−0.3 to 0 eV": 0.37, "0 to 0.3 eV": 0.41, "0 to 1.5 eV": 0.61}, "shares_at_the_fermi_level_percent": {"Mn 3d": 29, "La 5d": 27, "Si 3p": 22, "La 4f": 4, "Ag 4d": 4, "the rest": 14}, "states_at_the_fermi_level_per_eV_per_atom_of_its_element": {"La 5d": 0.53, "La 4f": 0.083, "Mn 3d": 0.58, "Ag 4d": 0.078, "Si 3p": 0.22}}, "structure": {"cell": {"a": 4.271, "c": 10.578}, "sites": [["La", "2a", 0, 0, 0], ["Mn", "2c", 0, 0.5, 0.25], ["Ag", "2d", 0, 0.5, 0.75], ["Si", "4e", 0, 0, 0.3862]], "relaxed_in": "r²SCAN", "starting_structure": "a calculated one from the Open Quantum Materials Database"}, "ground_state": {"method": "r²SCAN", "program": "our DFT code", "energy_above_hull_meV_per_atom": 26, "magnetic_order": "ferromagnetic"}, "notes_on_the_results": {"notes": ["Within 1.5 eV of the Fermi level the density of states, per eV and atom and averaged over about 0.1 eV, is highest (1.10) at +1.35 eV. Within 1.5 eV of the Fermi level it is lowest (0.24) at +0.40 eV."]}, "run_times": {"this_property": ["Our DFT code, r²SCAN single point with density of states (5 atoms, 9×9×9 k-mesh, 17×17×17 k-mesh for the density of states, spin-polarised): 35 s on 16 vCPUs (AMD EPYC)."]}}